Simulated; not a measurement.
{"formula": "Nb2Co2InSb", "space_group": "I-42d", "property": "band gap under pressure", "method": {"name": "r²SCAN, from cells of slightly less and more volume with the shape and atoms relaxed, at 0 K", "program": "dft", "known_error": "In our tests of r²SCAN on nine mostly stiff crystals without moments, the gap's dE/d ln V was on average 1.0 eV from the measured one and its dE/dP 7 meV per GPa, though a soft crystal's error per GPa can be many times that."}, "notes": ["The slopes leave out spin–orbit coupling, which can change them.", "The remaining notes are on the crystal's structure and ground state.", "In an intermetallic compound, boride, carbide or silicide of a transition metal, the gap in r²SCAN can be too wide as well as too narrow."], "caution": "Some of these results are doubtful; see the notes after them.", "structure": {"cell": {"a": 5.924, "c": 11.856}, "sites": [["Nb", "8c", 0, 0, 0.2473], ["Co", "8d", 0.2622, 0.25, 0.125], ["In", "4a", 0, 0, 0], ["Sb", "4b", 0, 0, 0.5]], "relaxed_in": "r²SCAN", "starting_structure": "a calculated one from the Open Quantum Materials Database"}, "values": {"gap_slope_with_pressure_meV_per_GPa": 3.2, "gap_slope_with_log_volume_eV": -0.53, "least_direct_gap_slope_with_log_volume_eV": -0.53, "hydrostatic_bulk_modulus_GPa": 167}, "ground_state": {"method": "r²SCAN", "program": "dft", "energy_above_hull_meV_per_atom": 0, "band_gap_eV": 0.82, "band_gap_with_spin_orbit_eV": 0.76, "magnetic_order": "none"}, "notes_on_the_results": {"notes": ["With 2% less and more volume (steps of 0.02 in ln V), and the shape and atoms relaxed, the pressure changes by +3.49 and −3.19 GPa, which is a bulk modulus of 167 GPa. Each 1% of volume changes a by 0.33% and c by 0.33%.", "The r²SCAN gap changes by +10 meV when squeezed and by −11 meV when stretched, so dE/d ln V is −0.53 eV and dE/dP is 3.2 meV per GPa.", "The gap stays direct, so the least direct gap has nearly the same slope.", "A slope of under 1 eV in the volume is within the method's error, so even its sign is unsure."]}, "run_times": {"this_property": ["r²SCAN relaxation in a fixed cell, 5 runs (12 atoms, 200 k-points): from 11 s (2 steps) to 16 s (4 steps) on 16 vCPUs (AMD EPYC), summing to 67 s.", "r²SCAN single point with band energies, 3 runs (12 atoms, 147 k-points, bands at 37 k-points): 19 to 31 s each on 4 vCPUs (AMD EPYC), summing to 79 s.", "Together these used 23 vCPU-minutes."]}}